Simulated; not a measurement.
{"formula": "CsKHgF6", "space_group": "P3m1", "property": "refractive index and optical absorption", "method": {"name": "r²SCAN by independent particles, moved to HSE06's gap, without excitons, local fields, phonons or spin–orbit coupling", "program": "dft", "known_error": "We have no test on magnets, and in our tests on 54 other crystals with direct gaps over 1.2 eV, it missed the refractive index measured below the gap by 3% on average."}, "notes": ["Spin–orbit coupling, which is left out, narrows the band gap by an estimated 0.06 eV, and may move the onsets by as much.", "The onsets share the error of HSE06's gap. We have no test on such magnets, and in our tests on 44 magnetic insulators of 3d metals HSE06 missed the measured gap by 0.7 eV on average.", "The remaining notes are on the crystal's structure and ground state.", "The gap of a halide in r²SCAN is typically 25 to 35% too narrow, by our tests.", "r²SCAN can choose the wrong magnetic order, or give one to a crystal that really has none."], "caution": "Some of these results are doubtful; see the notes after them.", "structure": {"cell": {"a": 6.184, "c": 4.84}, "sites": [["Cs", "1a", 0, 0, 0], ["K", "1b", "1/3", "2/3", 0.4458], ["Hg", "1c", "2/3", "1/3", 0.7151], ["F", "3d", 0.4982, 0.5018, 0.9318], ["F", "3d", 0.8288, 0.1712, 0.4798]], "relaxed_in": "r²SCAN", "starting_structure": "a calculated one from the Alexandria database"}, "values": {"refractive_index_at_long_wavelengths": 1.79, "electronic_permittivity": 3.22, "refractive_index_at_589_nm": 1.93, "refractive_index_at_589_nm_by_polarisation": {"across c": 1.98, "along c": 1.82}, "birefringence_at_long_wavelengths": 0.106, "birefringence_at_589_nm": 0.179, "abbe_number": null, "onset_of_direct_absorption_at_1_per_μm_eV": 2.57, "onset_above_band_gap_eV": 0.05, "onset_of_direct_absorption_at_10_per_μm_eV": 2.69, "direct_absorption_at_589_nm_per_μm": 0, "efficiency_of_an_ideal_solar_cell_0.5_μm_thick_by_direct_absorption_percent": 6.7}, "ground_state": {"method": "r²SCAN", "program": "dft", "energy_above_hull_meV_per_atom": 14, "magnetic_order": "antiferromagnetic"}, "notes_on_the_results": {"notes": ["Every transition is moved up by 1.33 eV, which makes the least direct gap 2.57 eV, as in HSE06. The band gap in HSE06 is 2.52 eV, and without phonons nothing is absorbed between the two.", "The transition across r²SCAN's least direct gap is forbidden or nearly so: its Kane energy 2|p|²/m is under 0.01 eV. The first transition at that point whose mean Kane energy is 1 eV or more lies 2.10 eV higher.", "Some polarisation reaches 1 per μm at 2.57 eV, but from 2.85 to 3.33 eV none does, and only at 3.39 eV do they all. By axis, it is first reached at 2.57 eV across c and 3.35 eV along c. In between, the strongest absorption falls back to 0.00 per μm, at 2.98 eV.", "Up to 10 eV, the mean ε₂, smoothed by 0.1 eV, has peaks of 0.86 at 2.7 eV, 4.6 at 3.9 eV, 8.8 at 4.9 eV and 1.4 at 9.4 eV.", "The mean index rises by 0.3028 from 656 to 486 nm, for an Abbe number of 3.1, which doesn't count, since the crystal absorbs at or near those wavelengths.", "Sunlight (AM1.5G) offers 5.9 mA/cm² above the band gap of 2.52 eV, of which a film 500 nm thick on a mirror, with no reflection at its front, absorbs 3.3. With only the radiative loss of a perfect absorber with that gap, a film's efficiency would be 6.7%. That is as uncertain as the absorption near the edge.", "The shift exceeds the gap that it corrects, so the strength of the absorption near the edge is uncertain. Where that absorption is strong, the index is uncertain too, even at long wavelengths. In a magnet one shift for all transitions is crude, and those within an ion's own shell, which colour many such crystals, are missing. Its magnetic order, with its orbitals, has less symmetry than the given structure, and so adds to any difference between polarisations. Domains, or warmth, would average that part out. If p, d or f levels of Hg form a band edge, spin–orbit coupling mixes them, which can brighten a weak or forbidden transition, though not one that parity forbids, and can shrink the spread between polarisations.", "The order of its spins splits polarisations that the given structure makes alike, so the spread of the onsets is unsure, and the birefringence may owe something to that order.", "A weaker band lies below the main absorption, and the onset at 1 per μm may be either's.", "The remaining notes are on the crystal's structure and ground state.", "The crystal's relaxation began in space group P3 with 9 atoms in the primitive cell, and ended within 0.03 Å of the higher symmetry of space group P3m1."]}, "run_times": {"this_property": ["HSE06 single point with band energies (18 atoms, 30 k-points, bands at 6 k-points, spin-polarised): 1.7 min on 16 vCPUs (Intel Xeon).", "r²SCAN single point with independent-particle optics (18 atoms, 144 k-points, 144 bands, k·p interpolation between the k-points, spin-polarised): 54 s on 16 vCPUs (AMD EPYC).", "r²SCAN single point with independent-particle optics (18 atoms, 144 k-points, 1 k-point for the optics, 25 empty bands, spin-polarised): 23 s on 16 vCPUs (AMD EPYC).", "Together these used 48 vCPU-minutes."]}}